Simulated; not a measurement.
{"subject": "cubic SrTiO₃ with Nb on 3.7% of the Ti sites (6.2×10²⁰ cm⁻³)", "series": ["Dopants on 3.7% of the Ti sites of cubic SrTiO₃ (6.2×10²⁰ cm⁻³)", "Nb on Ti in cubic SrTiO₃"], "host": {"name": "cubic SrTiO₃", "space_group": "Pm-3m", "conventional_vectors_ang": {"a": [3.907, 0.0, 0.0], "b": [0.0, 3.907, 0.0], "c": [0.0, 0.0, 3.907]}, "about": "Its lattice was relaxed beforehand in our DFT code, with r²SCAN. It's kept cubic, as at room temperature, though its octahedra would turn at 0 K.", "conduction_edge_at": "Γ", "valence_edge_at": "R"}, "cell": {"about": "One neutral dopant in a periodic cell with the undoped lattice, so the dopants form an ordered array, all of them substitutional, with no pairs, clusters or compensating defects. It doesn't show whether so much can be dissolved, or how much of it would be active in a real sample. In particular, one neutral dopant can't form a negative DX centre by taking another's electron.", "formula": "Sr27Ti26O81Nb", "nearest_dopants_apart_ang": 11.7, "vectors_ang": [[11.72, 0.0, 0.0], [0.0, 11.72, 0.0], [0.0, 0.0, 11.72]]}, "structure": {"method": "r²SCAN in VASP 6.6.1 (our patched build), on a k-mesh of 3×3×3, through Γ, with our own optimiser. PBEsol first relaxed 6 starts with no symmetry in a cell of 80 atoms: the dopant on its site, with its neighbours moved out or in, with a bond broken in either of two ways, and shaken. r²SCAN then relaxed the lowest few there, each with the symmetry that it nearly had, and the best once more with no symmetry and a bond stretched. The lowest, and up to three others that might be lower at this concentration, were then relaxed in this cell. A form with less symmetry is taken only if it's lower by about 0.03 eV. In r²SCAN, a dopant whose valence differs from the replaced atom's began with a moment, and unless one is given lost it, or was lower without it. A hybrid's own relaxation, which wasn't run, might trap a carrier that this leaves free.", "site": "Ti site, beside 6 O", "point_group": "m-3m", "keeps_the_site's_symmetry": true, "dopant's_move_ang": 0.0, "bonds_ang": ["O 1.963", "O 1.963", "O 1.963", "O 1.963", "O 1.963", "O 1.963"], "the_replaced_atom's_bonds_ang": ["O 1.953", "O 1.953", "O 1.953", "O 1.953", "O 1.953", "O 1.953"], "atoms_near_the_dopant_ang": ["Nb 0.000 0.000 0.000", "O -1.963 0.000 0.000", "O 0.000 -1.963 0.000", "O 0.000 0.000 -1.963", "O 0.000 0.000 1.963", "O 0.000 1.963 0.000", "O 1.963 0.000 0.000", "Sr -1.987 -1.987 -1.987", "Sr -1.987 -1.987 1.987", "Sr -1.987 1.987 -1.987", "Sr -1.987 1.987 1.987", "Sr 1.987 -1.987 -1.987", "Sr 1.987 -1.987 1.987", "Sr 1.987 1.987 -1.987", "Sr 1.987 1.987 1.987", "Ti 0.000 0.000 3.936", "Ti 0.000 0.000 -3.936", "Ti 0.000 3.936 0.000", "Ti 0.000 -3.936 0.000", "Ti 3.936 0.000 0.000", "Ti -3.936 0.000 0.000"], "notes": ["Some starts went lower by distorting the host throughout the cell, and those forms weren't taken."]}, "lattice_strain": {"method": "r²SCAN in VASP 6.6.1 (our patched build): the doped cell's stress, less the undoped cell's and corrected for the plane waves' cutoff and the forces left on its atoms, over the host's stiffness. This is the strain that would free the cell, to first order, averaged over the dopant's orientations. It includes the free carriers' own effect. The bands below are at the undoped lattice, and the gap's further change is the undoped host's under this strain, in r²SCAN.", "known_error": "Against measured lattices, for 17 dopants in Si, Ge, diamond, GaAs, GaSb and two oxides, the median error in the strain over the dopants' density was 0.25 Å³, or 9%, with every sign right, which passed our check. In those oxides, Nb's in SrTiO₃ was 1% too large, and Sn's in In₂O₃ 37% too small. It has no layered host.", "mean_linear_strain_percent": 0.132, "linear_strain_over_the_dopants'_density_ang3": 2.12, "gap's_further_change_eV": -0.009}, "bands": {"method": "Each method is a self-consistent run in VASP 6.6.1 (our patched build) on the structure above, with a Gaussian smearing of 0.08 eV and no spin–orbit coupling. Our own script unfolds its orbitals by projecting them on the host's Bloch states. A doped cell's band edge is where most of the weight of the host's edge state has gone, so the dopant's own states may lie in the gap beyond it. Where the dopant splits degenerate states, an edge or valley is the mean of those that fold onto one k-point of the cell. Changes are from the same cell with no dopant, and an edge's own shift is against the mean potential at the cores of the host's atoms beyond the dopant's neighbours. A share on an atom is that of the weight within all the atoms' spheres. Carriers count as free where over half of their orbital (or 35%, if that gives a whole number of them) lies on the host's few states nearest the edge, or nearly all on its nearest dozen, and the edge itself holds some. Two filled orbitals that share one such state evenly count as one. The plane waves reach 430 eV, with the PAW files Nb_sv, O_GW, Sr_sv and Ti_sv. The undoped host's Fermi surface for that many carriers comes from fine k-meshes of its primitive cell, in the same method, at 0 K, and gives the rigid bands' values. The unfolded band's shift and slope at 4 pairs of k-points then give the values with the dopant, and those with the same carriers in a uniform background in its place. Those points lie away from the array's Bragg planes, on HSE06's surface for the nearest of 0.5, 1, 2 or 3 carriers in the cell. An ordered array also slows an orbital just by mixing in the host's states that it folds nearby, as a random alloy wouldn't. So the slope is divided by that which the same mixture of up to 14 of the nearest would have in the rigid bands. The Fermi level and the edges keep the array's repulsion between those states, except among nearly level ones, whose mean is taken. The optical mass is ne²/ε₀ωp², with ωp unscreened, so a measured plasma edge lies lower by about √ε∞. It has no enhancement by phonons. None of these functionals has the carriers' dynamical screening, which narrows a real doped crystal's gap, and only the hybrid has part of their exchange. The array folds host states near the conduction edge onto each other, and the dopant's self-consistent potential mixes them. The scattering potential is the root-mean-square matrix element between those that first become nearly level, about 0.04 eV from the edge and 0.54 Å⁻¹ apart, times the cell's volume. Where a second band is nearly level at the same wavevector, the mean includes the element with it too, which may be zero by symmetry. In the Born approximation the rate of scattering between them goes as its square. It isn't a mobility, and says nothing of scattering between other states. It's left out where the dopant mixes them strongly with further levels.", "known_error": "The masses missed our check against measured plasma energies: for 10 pairs of host and dopant, HSE06's median error was 32%, and the meta-GGAs' 19 to 34%. In HSE06, Mo in In₂O₃ got no mass, and counts as a miss. P in Ge was within 1%, Sn in In₂O₃ about 10% too light, C in GaAs 45% too heavy, and Nb in SrTiO₃ 65% too light. Two labs' masses for Al in ZnO themselves differ by a factor of 1.8. The rise of the absorption edge, or of the Fermi level over the valence edge, missed our check: for 10 donors in oxides and GaN, HSE06's was always above the measured one, by a median of 0.24 eV, or 82%, and the meta-GGAs' by 0.23 to 0.29 eV. It had the right order in 39 of the 41 pairs of one lab's samples that differ by over 0.05 eV. The gap's narrowing by carriers missed our check: for Si in β-Ga₂O₃ and Zn in GaAs, HSE06 gave only about 12% of that inferred from measurements, and the meta-GGAs about 5%. In our tests on F in ZnO and Al in Si, a cutoff of 620 eV with finer grids moved the meta-GGAs' change of gap, Fermi level and mass by at most 1%. For Al in 54 atoms of Si, a finer k-mesh moved HSE06's by 3%, 1% and under 1%. The array's shape matters. For 147 dopants in two shapes of cell, scaled to one concentration, r²SCAN's change of gap differed by a median of 0.012 eV (28% of it), and for one in ten by over 0.04 eV, or more than its own size. Between two shapes of cell, for 120 donors and acceptors in r²SCAN, the dopant's effect on the Fermi level differed by a median of 0.006 eV (2% of its depth), and for one in ten by over 0.04 eV (9%). Its effect on the mass differed by under 4% of the mass for nine in ten.", "r²SCAN, a meta-GGA": {"k_mesh": "4×4×4, shifted off Γ", "spin": "It was run without spin.", "outcome": "Each dopant gives 1 free electron to the host's conduction band, or 6.2×10²⁰ cm⁻³.", "undoped_gap_eV": 2.279, "gap_change_eV": 0.052, "conduction_edge": {"shift_eV": 0.009, "weight_kept_percent": 96, "on_the_dopant_percent": 4.6}, "valence_edge": {"shift_eV": -0.043, "weight_kept_percent": 100, "on_the_dopant_percent": 0.0, "split_between": [{"shift_eV": -0.142, "weight_percent": 9}, {"shift_eV": -0.034, "weight_percent": 91}]}, "free_electrons": {"with_the_dopant": {"fermi_level_above_the_conduction_edge_eV": 0.114, "fermi_level_above_the_valence_edge_eV": 2.445, "optical_mass_in_electron_masses": 0.698, "unscreened_plasma_energy_eV": 1.11}, "undoped_in_a_uniform_background": {"gap_change_eV": 0.052, "fermi_level_above_the_conduction_edge_eV": 0.112, "optical_mass_in_electron_masses": 0.714, "unscreened_plasma_energy_eV": 1.1}, "undoped_with_rigid_bands": {"fermi_level_above_the_conduction_edge_eV": 0.112, "optical_mass_in_electron_masses": 0.711, "unscreened_plasma_energy_eV": 1.1, "states_at_the_fermi_level_per_eV_cm3": 9.3e+21}, "rigid_bands'_change_with_spin_orbit_coupling": {"fermi_level's_depth_eV": 0.009, "optical_mass_percent": 2}}, "band_at_the_fermi_surface": {"slope_over_the_undoped_band's": 1.02, "at_each_pair_of_k_points": [1.0, 1.02, 1.02, 1.02], "with_only_the_seven_nearest_put_down_to_the_array": 1.02, "with_the_array's_own_slowing": 1.02, "weight_kept_percent": 95, "on_the_dopant_percent": 3.9, "mostly_in_its_shell": "d", "on_the_replaced_atom_when_undoped_percent": 3.6}, "scattering_potential_for_electrons_eV_ang3": 28.0}, "TASK, a meta-GGA made for band gaps": {"k_mesh": "4×4×4, shifted off Γ", "spin": "It was run without spin.", "outcome": "Each dopant gives 1 free electron to the host's conduction band, or 6.2×10²⁰ cm⁻³.", "undoped_gap_eV": 2.708, "gap_change_eV": 0.06, "conduction_edge": {"shift_eV": 0.013, "weight_kept_percent": 95, "on_the_dopant_percent": 5.0}, "valence_edge": {"shift_eV": -0.047, "weight_kept_percent": 100, "on_the_dopant_percent": 0.0, "split_between": [{"shift_eV": -0.144, "weight_percent": 11}, {"shift_eV": -0.035, "weight_percent": 89}]}, "free_electrons": {"with_the_dopant": {"fermi_level_above_the_conduction_edge_eV": 0.106, "fermi_level_above_the_valence_edge_eV": 2.874, "optical_mass_in_electron_masses": 0.723, "unscreened_plasma_energy_eV": 1.09}, "undoped_in_a_uniform_background": {"gap_change_eV": 0.059, "fermi_level_above_the_conduction_edge_eV": 0.103, "optical_mass_in_electron_masses": 0.742, "unscreened_plasma_energy_eV": 1.07}, "undoped_with_rigid_bands": {"fermi_level_above_the_conduction_edge_eV": 0.102, "optical_mass_in_electron_masses": 0.744, "unscreened_plasma_energy_eV": 1.07, "states_at_the_fermi_level_per_eV_cm3": 1e+22}}, "band_at_the_fermi_surface": {"slope_over_the_undoped_band's": 1.03, "at_each_pair_of_k_points": [1.0, 1.05, 1.05, 1.0], "with_only_the_seven_nearest_put_down_to_the_array": 1.03, "with_the_array's_own_slowing": 1.03, "weight_kept_percent": 94, "on_the_dopant_percent": 4.1, "mostly_in_its_shell": "d", "on_the_replaced_atom_when_undoped_percent": 3.6}, "scattering_potential_for_electrons_eV_ang3": 28.0}, "LAK, a meta-GGA made for gaps and bonding": {"k_mesh": "4×4×4, shifted off Γ", "spin": "It was run without spin.", "outcome": "Each dopant gives 1 free electron to the host's conduction band, or 6.2×10²⁰ cm⁻³.", "undoped_gap_eV": 2.488, "gap_change_eV": 0.051, "conduction_edge": {"shift_eV": 0.007, "weight_kept_percent": 95, "on_the_dopant_percent": 5.0}, "valence_edge": {"shift_eV": -0.044, "weight_kept_percent": 100, "on_the_dopant_percent": 0.0, "split_between": [{"shift_eV": -0.143, "weight_percent": 9}, {"shift_eV": -0.034, "weight_percent": 91}]}, "free_electrons": {"with_the_dopant": {"fermi_level_above_the_conduction_edge_eV": 0.111, "fermi_level_above_the_valence_edge_eV": 2.65, "optical_mass_in_electron_masses": 0.729, "unscreened_plasma_energy_eV": 1.08}, "undoped_in_a_uniform_background": {"gap_change_eV": 0.053, "fermi_level_above_the_conduction_edge_eV": 0.109, "optical_mass_in_electron_masses": 0.747, "unscreened_plasma_energy_eV": 1.07}, "undoped_with_rigid_bands": {"fermi_level_above_the_conduction_edge_eV": 0.108, "optical_mass_in_electron_masses": 0.745, "unscreened_plasma_energy_eV": 1.07, "states_at_the_fermi_level_per_eV_cm3": 9.5e+21}}, "band_at_the_fermi_surface": {"slope_over_the_undoped_band's": 1.02, "at_each_pair_of_k_points": [1.0, 1.03, 1.03, 1.02], "with_only_the_seven_nearest_put_down_to_the_array": 1.02, "with_the_array's_own_slowing": 1.02, "weight_kept_percent": 94, "on_the_dopant_percent": 4.2, "mostly_in_its_shell": "d", "on_the_replaced_atom_when_undoped_percent": 3.6}, "scattering_potential_for_electrons_eV_ang3": 30.0}, "no_result": {"HSE06": "It wasn't run in this cell."}, "agreement": "The methods agree on the number of free carriers. At the undoped lattice the gap widens in r²SCAN, TASK and LAK. Against the rigid bands', the optical mass changes by no more than 8% in r²SCAN, TASK and LAK."}, "run_times": ["PBEsol relaxation of a doped cell in VASP, 7 runs (80 atoms): 612 to 2,227 s each on 16 vCPUs (AMD EPYC).", "r²SCAN relaxation of a doped cell in VASP, 6 runs (80 to 135 atoms): 721 to 4,011 s each on 32 vCPUs (AMD EPYC).", "r²SCAN bands of the doped cell in VASP (135 atoms): 1,302 s on 32 vCPUs (AMD EPYC).", "r²SCAN stress of the doped cell in VASP (135 atoms): 1,641 s on 32 vCPUs (AMD EPYC).", "r²SCAN stress of the undoped cell in VASP (135 atoms): 1,156 s on 32 vCPUs (AMD EPYC).", "r²SCAN bands of the undoped cell in VASP (135 atoms): 1,382 s on 32 vCPUs (AMD EPYC).", "r²SCAN bands of the undoped cell with carriers in a uniform background in VASP (135 atoms): 2,423 s on 32 vCPUs (Intel Xeon).", "TASK bands of the doped cell in VASP (135 atoms): 2,220 s on 32 vCPUs (AMD EPYC).", "TASK bands of the undoped cell in VASP (135 atoms): 2,376 s on 32 vCPUs (AMD EPYC).", "TASK bands of the undoped cell with carriers in a uniform background in VASP (135 atoms): 2,158 s on 32 vCPUs (AMD EPYC).", "LAK bands of the doped cell in VASP (135 atoms): 1,710 s on 32 vCPUs (AMD EPYC).", "LAK bands of the undoped cell in VASP (135 atoms): 1,164 s on 32 vCPUs (AMD EPYC).", "LAK bands of the undoped cell with carriers in a uniform background in VASP (135 atoms): 1,517 s on 32 vCPUs (AMD EPYC)."]}